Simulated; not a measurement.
{"material": "amorphous Pb₃₆La₁₄Te₅₀ oxide", "nominal_atomic_percent": {"La": 5.45, "O": 61.09, "Pb": 14.01, "Te": 19.46}, "how_its_cells_were_made": "The learned potential PET-MAD-S 1.6 cooled 6 melts of about 100 atoms (starting temperature 3400 to 3900 K) at 76 to 85 K/ps, with its pressure corrected to DFT's, to 45% of their starting temperature, and then to 300 K in a few ps. VASP, in r²SCAN+rVV10 without spin, then relaxed each glass's atoms and volume at 0 K. Springs kept the hot anions from pairing. So fast a quench leaves more disorder than a real glass has, and the composition may really crystallise or unmix.", "cell": "Number 6 of 6. One cell's values scatter about the glass's.", "atoms_in_the_cell": {"La": 4, "O": 60, "Pb": 14, "Te": 20}, "structure": {"method": "A learned potential's quench, last relaxed in r²SCAN+rVV10 by our DFT code.", "cubic_cell_side_angstrom": 11.977, "positions_angstrom": {"La": [[8.3, 0.1, 9.56], [0.79, 0.56, 1.82], [10.11, 5.75, 8.32], [6.72, 4.23, 2.89]], "O": [[3.92, 10.25, 5.59], [8.53, 7.56, 7.46], [11.69, 7.21, 9.5], [11.78, 3.0, 1.87], [0.63, 11.13, 11.69], [4.09, 1.32, 5.14], [8.15, 9.68, 9.26], [10.11, 0.58, 1.49], [7.79, 4.99, 8.52], [0.3, 4.36, 9.04], [4.5, 3.23, 2.21], [7.78, 6.57, 2.79], [10.76, 6.1, 3.29], [1.98, 6.56, 7.9], [9.36, 1.73, 4.89], [1.36, 9.05, 5.1], [3.66, 7.24, 5.58], [7.99, 10.88, 11.95], [0.97, 7.79, 0.04], [1.25, 2.01, 3.83], [8.92, 7.24, 10.15], [10.45, 7.63, 0.97], [8.08, 2.29, 8.78], [10.77, 6.38, 6.06], [6.24, 7.91, 4.69], [5.95, 9.12, 7.3], [11.51, 10.33, 8.98], [4.91, 11.81, 7.6], [6.51, 2.32, 4.44], [8.93, 0.09, 7.17], [8.47, 2.86, 2.02], [2.78, 11.27, 3.13], [8.11, 1.76, 11.47], [7.61, 8.3, 0.8], [5.28, 5.37, 4.31], [0.63, 8.51, 2.62], [10.53, 3.59, 7.19], [9.52, 11.09, 4.59], [1.83, 10.98, 7.61], [6.11, 5.64, 0.88], [1.14, 3.98, 6.22], [4.18, 3.02, 11.31], [8.59, 4.95, 4.77], [9.62, 4.16, 10.32], [1.42, 4.76, 3.45], [11.33, 10.16, 6.26], [2.51, 2.74, 8.3], [5.19, 2.64, 8.79], [2.12, 8.66, 9.72], [3.03, 1.18, 1.05], [0.08, 11.09, 3.62], [4.4, 7.78, 11.89], [4.4, 4.33, 6.7], [5.31, 10.46, 1.07], [5.96, 11.69, 10.46], [10.45, 0.47, 10.4], [0.6, 1.86, 11.38], [7.65, 9.48, 3.18], [3.29, 5.34, 0.6], [6.49, 11.66, 5.1]], "Pb": [[8.63, 6.28, 0.46], [2.6, 9.34, 11.88], [3.41, 3.62, 4.55], [1.31, 6.31, 5.69], [4.63, 0.32, 2.42], [7.96, 0.69, 3.36], [2.13, 0.06, 5.24], [3.26, 9.04, 3.78], [7.7, 9.67, 5.73], [9.29, 10.04, 1.62], [10.62, 8.94, 10.67], [11.84, 3.97, 11.35], [4.08, 1.01, 9.94], [8.35, 3.26, 6.41]], "Te": [[6.6, 8.04, 2.52], [11.64, 9.44, 4.33], [4.75, 5.98, 11.61], [3.15, 3.17, 0.88], [7.54, 7.94, 8.98], [5.79, 1.2, 5.95], [3.92, 3.99, 8.46], [9.55, 2.15, 0.63], [9.52, 6.57, 4.62], [4.3, 10.03, 7.42], [6.31, 10.11, 11.51], [10.23, 0.31, 5.85], [0.63, 9.58, 7.65], [1.59, 6.85, 9.69], [7.79, 3.71, 9.93], [0.31, 0.31, 10.24], [0.14, 7.0, 1.6], [0.06, 3.51, 3.67], [0.37, 3.06, 7.65], [5.38, 6.57, 5.76]]}}, "density": {"method": "The volume that VASP's r²SCAN+rVV10 gave after the learned potential's quench.", "known_error": "It was 4% from the measured density (root mean square) in 45 oxide glasses and dense films.", "g_per_cm3": 6.73}, "thermal_conductivity": {"method": "Calculated by the harmonic theory of Allen and Feldman, in r²SCAN+rVV10 without spin, by our plane-wave PAW DFT code. That relaxed the cell's atoms again at its volume, to 0.003 eV/Å, and found its force constants by perturbation theory, at 500 eV and Γ. They were interpolated to 4×4×4 wavevectors, with the long-ranged forces of the Born charges. A mode's diffusivity sums its couplings to the others by the heat flux, and we gave that sum's delta function a Gaussian's standard deviation of 0.71 meV, which is four spacings of the lower half of the modes. The modes have Bose–Einstein statistics, and the structure is frozen at every temperature. Anharmonicity, the long free paths of sound waves, any electrons' heat and a film's interfaces are left out.", "known_error": "It usually reads low, and it failed its check on films. For about 55 bulk oxide glasses at room temperature, it gave a median 0.8 of the measured value, and 0.65 to 1.1 for eight in ten. About a quarter of those were measured as diffusivities, which we multiplied by our own heat capacities. For 19 oxide and nitride films the median was 0.8 too, but that range was 0.5 to 1.6, and it predicted the changes between one laboratory's films no better than assuming none. In–Zn and In–Ga–Zn oxides read 0.45 to 0.75, and no oxide of Hf or Zr could be checked. Other temperatures are nearly unchecked, and the cold values can be much lower still, as Si₃N₄'s was at 100 K.", "at_300_k_w_per_m_k": 0.396, "along_x_y_and_z_at_300_k_w_per_m_k": [0.375, 0.389, 0.426], "by_temperature_w_per_m_k": {"100 K": 0.254, "150 K": 0.312, "200 K": 0.35, "250 K": 0.377, "300 K": 0.396, "400 K": 0.421, "500 K": 0.434, "600 K": 0.443}}, "dielectric_response": {"method": "Perturbation theory in r²SCAN+rVV10 by our DFT code, on a shifted 2×2×2 mesh, with the ions' part from the harmonic modes at Γ. One soft mode can dominate that part in a cell.", "known_error": "These weren't themselves checked against measurements. In 356 oxide cells both constants were a median 2% above those of a method in VASP, whose static constant erred by about 25% against measured oxides. That one was 1.6 to 1.8 times too high for five of nine films with much La or Zr, and only 0.4 to 0.6 of the four highest measured constants, those of Nb₂O₅, SrTa₂O₆, LaLuO₃ and a bismuth borate.", "electronic_dielectric_constant": 4.62, "static_dielectric_constant": 21.5, "mean_born_charges_e": {"La": 4.47, "O": -2.28, "Pb": 3.21, "Te": 3.69}}, "run_times": ["r²SCAN+rVV10 relaxation, perturbation theory with a field and Allen–Feldman sums in our DFT code (98 atoms): 820 s on 16 vCPUs (AMD EPYC)."]}